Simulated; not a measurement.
{"formula": "LaIClF", "space_group": "R3m", "property": "band gap", "method": {"name": "HSE06, without phonons or spin–orbit coupling, but for the values that name the coupling", "program": "dft"}, "notes": ["The change that spin–orbit coupling makes to the gap is from HSE06 made self-consistent with it.", "Coordinates of k are in the reciprocal axes of the conventional cell."], "values": {"band_gap_eV": 4.12, "gap_type": "indirect", "valence_top_at": "Γ", "conduction_bottom_at": "zone-boundary point k = (0, 0, 1.5)", "least_direct_gap_eV": 4.16, "least_direct_gap_at": "zone-boundary point k = (0, 0, 1.5)", "band_gap_with_spin_orbit_eV": 3.76, "least_direct_gap_with_spin_orbit_eV": 3.8}, "structure": {"cell": {"a": 4.226, "c": 21.346}, "sites": [["La", "3a", 0, 0, 0], ["I", "3a", 0, 0, 0.4396], ["Cl", "3a", 0, 0, 0.2533], ["F", "3a", 0, 0, 0.6661]], "relaxed_in": "r²SCAN+rVV10", "starting_structure": "a calculated one from the Alexandria database"}, "ground_state": {"method": "r²SCAN+rVV10", "program": "dft", "energy_above_hull_meV_per_atom": 23, "band_gap_eV": 3.32, "band_gap_with_spin_orbit_eV": 2.98, "magnetic_order": "none"}, "notes_on_the_results": {"on_the_method": {"known_error": "In our tests on ten ionic halides to which it gave 4 to 6 eV, HSE06 was 1.1 to 2.6 eV narrower than the measured band gap."}}, "run_times": {"this_property": ["HSE06 single point with band energies, 2 runs (4 atoms): 12 s (49 k-points, bands at 3 k-points) and 14 s (32 k-points, bands at 1 k-point) on 16 vCPUs (Intel Xeon).", "HSE06+SOC single point with band energies (4 atoms, 32 k-points, bands at 1 k-point): 43 s on 16 vCPUs (Intel Xeon).", "Together these used 18 vCPU-minutes."]}}